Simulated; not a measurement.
{"fragment": "H2", "formula": "H2", "covered_by": "F*, 8 in the cell, or 7.1 a nm²", "face": "Mo(110)", "about": "Part of a network of reactions for the thermal atomic layer deposition of Mo on itself. The slab was cut from the crystal at rev-vdW-DF2's lattice (a = 3.149 Å), and is 6.7 Å thick, with its lowest 50% of atoms held. In rev-vdW-DF2's tests of this slab with Cl, CO and an adatom, a finer k-mesh than the energies' moved an energy of adsorption by up to 0.03 eV (1.5%), a wider cell (where the site was the same) by 0.02 eV (0.8%), and more held layers by 0.02 eV (0.9%), where the percentages are of those energies' mean size. ", "method": "Plane-wave PAW DFT in our DFT code. rev-vdW-DF2 made the structures and vibrations, from starts that learned potentials proposed, and r²SCAN+rVV10, optB88-vdW and RPBE are single points on those structures. optB88-vdW is close kin to rev-vdW-DF2, so their agreement shows little. RPBE has no dispersion, so it binds large fragments too weakly, to the slab and to each other. A star marks what is adsorbed. Energies are electronic, with no zero-point energy unless they say so. PET-MAD ran with D3 dispersion. The slab is Mo64, with its lowest 32 atoms held, in a cell of 1.12 nm² by 22.5 Å, with a dipole correction. Its k-mesh is 2×2 shifted for structures and 3×3 for energies, which are extrapolated from a Gaussian smearing of 0.2 eV. Each energy had a search for lower electronic states. rev-vdW-DF2's also tested for a magnet, and the other methods have spin only where it found one. In a bond or a structure the slab's atoms are marked (s) and the layer's (l), and z is from the slab's highest atom under the layer alone. Atoms count as bonded within 1.22 times the sum of their covalent radii plus 0.1 Å, and hollows of different stacking aren't told apart. Wavenumbers are with the slab held still, so by the reduced mass the stretch of a bond to one of its atoms is too low, by up to about half where that atom is much the lighter. The layer is held still too, so the stretch of a heavy atom's bond to one of its light atoms can be several times too low. The layer's copies are spectators, and whatever the equation names is added to them. Every structure has that same count, which stay whole on the slab but are arranged anew, and its energy is taken against the layer alone, as its own search arranged it, which needn't be the lowest way. What is added can squeeze the spectators into the rest of a small cell, which can cost more than on a wide face at this coverage. Only a metal atom that is added, bare or in a complex, may bond to spectators, and not if one of its ligands is their like. Any other bond to one counts as another species, and so as another step. Whether such a layer would form, or last at a process's temperature, isn't tested here.", "the_layer_alone_in_rev-vdW-DF2": {"copies_by_their_bonds": {"F to 2 Mo": 8}}, "known_errors": ["Against 9 binding energies of H, O and small molecules on Ru, Rh and Ir, derived from measurements, the mean absolute error was 0.33 eV (29% of the mean size) in rev-vdW-DF2, 0.49 (43%) in r²SCAN+rVV10, 0.33 (29%) in optB88-vdW and 0.29 (25%) in RPBE. In rev-vdW-DF2, all of them were too strong. RPBE's error is mostly that of NH₃ and two alkanes, which it binds too weakly or not at all. In rev-vdW-DF2, 7 differences between them of over 0.2 eV (0.61 on average) were 25% off, and 100% had the right sign. So rev-vdW-DF2 missed our pass mark (0.2 eV and 25%, with differences under 50% off and 85% right in sign). Trends between faces are barely tested. No measured case had a halogen, a precursor or a large ligand, or was on Mo or a compound.", "That check is of clean faces. Among spectators only two values were checked, water's binding among O on Ru and CO's barrier to burning among O on Rh (with 0.44 of a layer, against the measured 0.5), and the mean absolute error was 0.18 eV (20% of the mean size) in rev-vdW-DF2, 0.33 (37%) in r²SCAN+rVV10, 0.18 (21%) in optB88-vdW and 0.27 (30%) in RPBE. These are too few for a pass.", "A lower arrangement may exist. A fragment that is no step's reactant has seldom had such a start.", "Of 161 random states and tops on covered faces, a search twice as long from another seed found one lower by over 0.1 eV for 29 (18%), by 1.12 eV at most, and only a higher one for 25. It found one for 1 of the 2 that had none.", "In 14 random cases with no spin in the narrower cells, VASP's r²SCAN+rVV10 gave the saddles' heights over their two ends within 0.008 eV of this program's on average (1.0% of their mean size), and 0.04 eV at worst."], "search": "The learned potential PET-MAD relaxed 56 starts, and then 32 changes to the lowest. The starts brought the free molecule down onto the layer or into a hole in it, or took its poses from the clean face, so a lower form may lie behind a barrier. Some were set aside, as it broke up (1 start); it left the surface (1 start). Another learned potential relaxed the lowest again. DFT relaxed 5 of the proposed structures.", "reaction": "H2(g) → H2*", "its_energy_eV": {"covered": {"rev-vdW-DF2": -0.1, "r²SCAN+rVV10": -0.23, "optB88-vdW": -0.03, "RPBE": 0.15, "range": "0.38 eV, 298% of their mean size (0.20 eV without RPBE)", "signs": "differ, but only by RPBE's"}, "clean": {"rev-vdW-DF2": -0.4, "r²SCAN+rVV10": -0.49, "optB88-vdW": -0.35, "RPBE": -0.21}}, "rise_from_the_clean_face_eV": {"rev-vdW-DF2": 0.3, "r²SCAN+rVV10": 0.26, "optB88-vdW": 0.32, "RPBE": 0.35, "range": "0.09 eV, 29% of their mean size (0.06 eV without RPBE)", "signs": "agree"}, "entrance": "PET-MAD pressed the molecule through the layer onto the slab and lifted it off in several ways, and DFT relaxed only the highest point of the lowest one or two, with the height of its centre held and springs that keep its bonds from stretching far, which can raise it. A point whose layer then moved by over 0.8 Å is passed over, so the easiest way in may be lower. It lay 3.9 Å from the slab, and at -0.06 eV against the free molecule in rev-vdW-DF2. So no clear barrier over the gas was seen, but the potential may hide one further in.", "in_rev-vdW-DF2": {"bonded": "H to 1 Mo (×2)", "bonded_on_the_clean_face": "H to 1 Mo (×2)", "bonds_to_the_slab_Å": {"H1–Mo(s)": [1.91], "H2–Mo(s)": [1.91]}, "own_bonds_Å": {"H1–H2": 0.86}, "bader_charge_e": -0.09, "bader_charges_e": {"H1": -0.04, "H2": -0.04}, "work_function_eV": {"the_layer_alone": 5.54, "with_it": 5.45}, "wavenumbers_cm-1": "286 328 405 843 1469 2709", "to_the_nearest_spectators_Å": ["H1–F(l) 2.72", "H2–F(l) 2.74", "H2–F(l) 3.08"], "structure_Å": "H1 0.00 0.00 1.77; H2 0.85 -0.10 1.83; Mo(s) 0.54 -0.22 -0.06; F(l) -2.51 1.06 1.70; F(l) 1.11 2.61 1.56; F(l) 3.55 -1.55 1.56"}, "doubts": ["Some of these results are doubtful; see the notes after them."], "notes_on_the_results": {"doubts": ["On PET-MAD 17 of 40 starts of H2* on the clean face broke up, so it may split as it lands. Its state is only the lowest that stayed whole."]}, "run_times": ["a search for a fragment's layers with the learned potential PET-MAD (90 atoms): 5,253 s on 16 vCPUs (AMD EPYC).", "anneals by molecular dynamics, and relaxations with a learned potential, and not DFT (72 atoms): 98 s on one shared H100.", "relaxations with a learned potential, and not DFT, 2 runs (72 to 74 atoms): 1 to 2 s each on one shared H100.", "rev-vdW-DF2 relaxation of a slab in our DFT code, 10 runs (72 to 74 atoms): 40 to 294 s each on 16 vCPUs (AMD EPYC, Intel Xeon).", "rev-vdW-DF2 single point on a slab in our DFT code, with a search for lower electronic states, 5 runs (72 to 74 atoms): 21 to 781 s each on 16 vCPUs (AMD EPYC, Intel Xeon).", "a search for a fragment's poses with the learned potential PET-MAD (66 atoms): 113 s on 16 vCPUs (AMD EPYC).", "a search for a fragment's poses among spectators with the learned potential PET-MAD (74 atoms): 387 s on 16 vCPUs (Intel Xeon).", "r²SCAN+rVV10 single point on a slab in our DFT code, with a search for lower electronic states, 3 runs (72 to 74 atoms): 111 to 473 s each on 16 vCPUs (AMD EPYC, Intel Xeon).", "optB88-vdW single point on a slab in our DFT code, with a search for lower electronic states, 3 runs (72 to 74 atoms): 36 to 48 s each on 16 vCPUs (AMD EPYC).", "RPBE single point on a slab in our DFT code, with a search for lower electronic states, 3 runs (72 to 74 atoms): 32 to 97 s each on 16 vCPUs (AMD EPYC, Intel Xeon).", "rev-vdW-DF2 force constants of an adsorbate by finite differences in our DFT code (74 atoms): 475 s on 16 vCPUs (Intel Xeon).", "rev-vdW-DF2 relaxation with a molecule's height held in our DFT code, with the learned potential PET-MAD choosing the steps, 2 runs (74 atoms): 50 to 75 s each on 16 vCPUs (AMD EPYC)."]}